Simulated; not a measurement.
{"fragment": "(CH3)3CNH2", "formula": "C4H11N", "covered_by": "Me-amd*, 5 in the cell, or 3.1 a nm²", "abbreviations": {"Me-amd": "N,N'-dimethylacetamidinate, C4H9N2"}, "face": "Ru(0001)", "about": "Part of a network of reactions for the thermal atomic layer deposition of Ru on itself. The slab was cut from the crystal at rev-vdW-DF2's lattice (a = 2.711, c = 4.276 Å), and is 6.4 Å thick, with its lowest 50% of atoms held. In rev-vdW-DF2's tests of this slab with Cl, CO and an adatom, a finer k-mesh than the energies' moved an energy of adsorption by up to 0.01 eV (0.5%), a wider cell (where the site was the same) by 0.01 eV (0.6%), and more held layers by 0.07 eV (3.3%), where the percentages are of those energies' mean size.", "method": "Plane-wave PAW DFT in our DFT code. rev-vdW-DF2 made the structures and vibrations, from starts that learned potentials proposed, and r²SCAN+rVV10, optB88-vdW and RPBE are single points on those structures. optB88-vdW is close kin to rev-vdW-DF2, so their agreement shows little. RPBE has no dispersion, so it binds large fragments too weakly, to the slab and to each other. A star marks what is adsorbed. Energies are electronic, with no zero-point energy unless they say so. PET-MAD ran with D3 dispersion. The slab is Ru100, with its lowest 50 atoms held, in a cell of 1.59 nm² by 27.5 Å, with a dipole correction. Its k-mesh is 2×2 shifted for structures and 3×3 shifted for energies, which are extrapolated from a Gaussian smearing of 0.2 eV. Each energy had a search for lower electronic states. rev-vdW-DF2's also tested for a magnet, and the other methods have spin only where it found one. In a bond or a structure the slab's atoms are marked (s) and the layer's (l), and z is from the slab's highest atom under the layer alone. Atoms count as bonded within 1.22 times the sum of their covalent radii plus 0.1 Å, and hollows of different stacking aren't told apart. Wavenumbers are with the slab held still, so by the reduced mass the stretch of a bond to one of its atoms is too low, by up to about half where that atom is much the lighter. The layer is held still too, so the stretch of a heavy atom's bond to one of its light atoms can be several times too low. The layer's copies are spectators, and whatever the equation names is added to them. Every structure has that same count, which stay whole on the slab but are arranged anew, and its energy is taken against the layer alone, as its own search arranged it, which needn't be the lowest way. What is added can squeeze the spectators into the rest of a small cell, which can cost more than on a wide face at this coverage. Only a metal atom that is added, bare or in a complex, may bond to spectators, and not if one of its ligands is their like. Any other bond to one counts as another species, and so as another step. Whether such a layer would form, or last at a process's temperature, isn't tested here.", "the_layer_alone_in_rev-vdW-DF2": {"copies_by_their_bonds": {"N to 1 Ru (×2)": 3, "N to 1 Ru; N to 2 Ru": 2}}, "known_errors": ["Against 9 binding energies of H, O and small molecules on Ru, Rh and Ir, derived from measurements, the mean absolute error was 0.33 eV (29% of the mean size) in rev-vdW-DF2, 0.49 (43%) in r²SCAN+rVV10, 0.33 (29%) in optB88-vdW and 0.29 (25%) in RPBE. In rev-vdW-DF2, all of them were too strong. RPBE's error is mostly that of NH₃ and two alkanes, which it binds too weakly or not at all. In rev-vdW-DF2, 7 differences between them of over 0.2 eV (0.61 on average) were 25% off, and 100% had the right sign. So rev-vdW-DF2 missed our pass mark (0.2 eV and 25%, with differences under 50% off and 85% right in sign). Trends between faces are barely tested. No measured case had a halogen, a precursor or a large ligand, or was on Mo or a compound.", "That check is of clean faces. Among spectators only two values were checked, water's binding among O on Ru and CO's barrier to burning among O on Rh (with 0.44 of a layer, against the measured 0.5), and the mean absolute error was 0.18 eV (20% of the mean size) in rev-vdW-DF2, 0.33 (37%) in r²SCAN+rVV10, 0.18 (21%) in optB88-vdW and 0.27 (30%) in RPBE. These are too few for a pass.", "A lower arrangement may exist. A fragment that is no step's reactant has seldom had such a start.", "Of 161 random states and tops on covered faces, a search twice as long from another seed found one lower by over 0.1 eV for 29 (18%), by 1.12 eV at most, and only a higher one for 25. It found one for 1 of the 2 that had none.", "In 14 random cases with no spin in the narrower cells, VASP's r²SCAN+rVV10 gave the saddles' heights over their two ends within 0.008 eV of this program's on average (1.0% of their mean size), and 0.04 eV at worst."], "search": "The learned potential PET-MAD relaxed 73 starts, and then 32 changes to the lowest. Another learned potential relaxed the lowest again. DFT relaxed 4 of the proposed structures.", "reaction": "(CH3)3CNH2(g) → (CH3)3CNH2*", "its_energy_eV": {"covered": {"rev-vdW-DF2": -0.36, "r²SCAN+rVV10": -0.43, "optB88-vdW": -0.52, "RPBE": 0.17, "range": "0.69 eV, 186% of their mean size (0.16 eV without RPBE)", "signs": "differ, but only by RPBE's"}, "clean": {"rev-vdW-DF2": -1.44, "r²SCAN+rVV10": -1.65, "optB88-vdW": -1.48, "RPBE": -0.3}}, "rise_from_the_clean_face_eV": {"rev-vdW-DF2": 1.07, "r²SCAN+rVV10": 1.22, "optB88-vdW": 0.97, "RPBE": 0.47, "range": "0.75 eV, 80% of their mean size (0.25 eV without RPBE)", "signs": "agree"}, "in_rev-vdW-DF2": {"bonded": "it lies clear of the slab", "bonded_on_the_clean_face": "N to 1 Ru", "bonds_to_the_slab_Å": "none, and the nearest contact is 4.83 Å", "own_bonds_Å": {"C1–C5": 1.53, "C5–C6": 1.53, "C5–C10": 1.54, "C5–N14": 1.48}, "bader_charge_e": 0.01, "bader_charges_e": {"C1": 0.03, "C5": 0.37, "C6": 0.03, "C10": 0.01, "N14": -0.97}, "work_function_eV": {"the_layer_alone": 2.63, "with_it": 2.56}, "wavenumbers_cm-1": "24 36 43 52 54 75 221 271 285 305 334 347 413 439 444 733 840 889 908 928 930 980 1022 1094 1196 1228 1305 1343 1347 1373 1424 1428 1434 1446 1454 1462 1595 2926 2930 2938 2991 2996 3001 3002 3016 3023 3341 3417", "to_the_nearest_spectators_Å": ["H8–H(l) 2.31", "H11–H(l) 2.41", "H11–H(l) 2.63"], "structure_Å": "C1 0.00 0.00 7.75; H2 -0.41 0.37 8.70; H3 1.08 -0.16 7.89; H4 -0.46 -0.97 7.52; C5 -0.26 0.99 6.61; C6 -1.76 1.18 6.41; H7 -2.23 1.64 7.30; H8 -2.25 0.21 6.22; H9 -1.96 1.83 5.55; C10 0.39 2.35 6.94; H11 0.22 3.07 6.13; H12 -0.02 2.77 7.87; H13 1.48 2.23 7.07; N14 0.28 0.38 5.38; H15 0.16 1.02 4.58; H16 1.29 0.24 5.47; H(l) -3.27 -0.60 4.32; H(l) 0.05 3.45 3.75; H(l) 2.24 3.91 4.68"}, "notes": ["Some of the clean face's values are from a cell of another width.", "(CH3)3CNH2* is bound differently on the clean face (N to 1 Ru), so the two faces' values are of unlike states."], "run_times": ["a search for a fragment's layers with the learned potential PET-MAD (220 atoms): 5,787 s on 16 vCPUs (AMD EPYC).", "anneals by molecular dynamics, and relaxations with a learned potential, and not DFT (175 atoms): 136 s on one shared H100.", "relaxations with a learned potential, and not DFT, 2 runs (175 to 191 atoms): 3 to 4 s each on one shared H100.", "rev-vdW-DF2 relaxation of a slab in our DFT code, 8 runs (175 to 191 atoms): 212 to 2,454 s each on 16 vCPUs (AMD EPYC, Intel Xeon).", "rev-vdW-DF2 single point on a slab in our DFT code, with a search for lower electronic states, 2 runs (175 atoms): 83 to 777 s each on 16 vCPUs (AMD EPYC).", "a search for a fragment's poses with the learned potential PET-MAD (116 atoms): 797 s on 16 vCPUs (AMD EPYC).", "a search for a fragment's poses among spectators with the learned potential PET-MAD (191 atoms): 1,440 s on 16 vCPUs (Intel Xeon).", "a run of our DFT code that needed more memory, 2 runs (175 to 191 atoms): 310 to 1,207 s each on 16 vCPUs (AMD EPYC, Intel Xeon).", "rev-vdW-DF2 single point on a slab in our DFT code, with a search for lower electronic states, 2 runs (175 to 191 atoms): 975 to 1,927 s each on 32 vCPUs (Intel Xeon).", "r²SCAN+rVV10 single point on a slab in our DFT code, with a search for lower electronic states, 2 runs (175 to 191 atoms): 413 to 572 s each on 16 vCPUs (AMD EPYC).", "optB88-vdW single point on a slab in our DFT code, with a search for lower electronic states, 2 runs (175 to 191 atoms): 197 to 226 s each on 16 vCPUs (AMD EPYC, Intel Xeon).", "RPBE single point on a slab in our DFT code, with a search for lower electronic states, 2 runs (175 to 191 atoms): 299 to 417 s each on 16 vCPUs (Intel Xeon).", "rev-vdW-DF2 force constants of an adsorbate by finite differences in our DFT code, 3 runs (191 atoms): 1,848 to 3,306 s each on 16 vCPUs (Intel Xeon)."]}